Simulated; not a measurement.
{"step": "SiH3Cl* → SiH2Cl* + H*", "covered_by": "iPr-dad*, 1 in the cell, or 0.6 a nm²", "abbreviations": {"iPr-dad": "1,4-diisopropyl-1,4-diazabutadiene, C8H16N2"}, "face": "NiSi(111)", "about": "Part of a network of reactions for the thermal atomic layer deposition of NiSi on itself. The slab was cut from the crystal at rev-vdW-DF2's lattice (a = 5.156, b = 3.364, c = 5.600 Å), and is 8.2 Å thick, with its lowest 57% of atoms held and Ni and Si outermost. In rev-vdW-DF2 it had the lowest surface energy, by only 1 to 3%, of 39 endings of 9 low-index faces that aren't polar, each in its smallest cell, at chemical potentials midway between those of the film's equilibria with its two neighbouring solids. In rev-vdW-DF2's tests of this slab with Cl, CO and an adatom, a finer k-mesh than the energies' moved an energy of adsorption by up to 0.01 eV (0.8%), a wider cell (where the site was the same) by 0.009 eV (0.7%), and more held layers by 0.03 eV (2.3%), where the percentages are of those energies' mean size.", "method": "Plane-wave PAW DFT in our DFT code. rev-vdW-DF2 made the structures and vibrations, from starts that learned potentials proposed, and r²SCAN+rVV10, optB88-vdW and RPBE are single points on those structures. optB88-vdW is close kin to rev-vdW-DF2, so their agreement shows little. RPBE has no dispersion, so it binds large fragments too weakly, to the slab and to each other. A star marks what is adsorbed. Energies are electronic, with no zero-point energy unless they say so. PET-MAD ran with D3 dispersion. The slab is Ni56Si64, with its lowest 68 atoms held, in a cell of 1.54 nm² by 25 Å, with a dipole correction. Its k-mesh is 2×2 shifted for structures and 3×3 shifted for energies, which are extrapolated from a Gaussian smearing of 0.2 eV. Each energy had a search for lower electronic states. rev-vdW-DF2's also tested for a magnet, and the other methods have spin only where it found one. In a bond or a structure the slab's atoms are marked (s) and the layer's (l), and z is from the slab's highest atom under the layer alone. Atoms count as bonded within 1.22 times the sum of their covalent radii plus 0.1 Å, and hollows of different stacking aren't told apart. Wavenumbers are with the slab held still, so by the reduced mass the stretch of a bond to one of its atoms is too low, by up to about half where that atom is much the lighter. The layer is held still too, so the stretch of a heavy atom's bond to one of its light atoms can be several times too low. The layer's copies are spectators, and whatever the equation names is added to them. Every structure has that same count, which stay whole on the slab but are arranged anew, and its energy is taken against the layer alone, as its own search arranged it, which needn't be the lowest way. What is added can squeeze the spectators into the rest of a small cell, which can cost more than on a wide face at this coverage. Only a metal atom that is added, bare or in a complex, may bond to spectators, and not if one of its ligands is their like. Any other bond to one counts as another species, and so as another step. Whether such a layer would form, or last at a process's temperature, isn't tested here. Each reactant and product is at its lowest found, in a cell of its own with the whole layer. But SiH3Cl* was sought by landing the free molecule, so a lower form may lie behind a barrier. A path may pass through such a form, and the values still count from the given one.", "the_layer_alone_in_rev-vdW-DF2": {"copies_by_their_bonds": {"C to 1 Si; N to 1 Si (×2)": 1}}, "search": "The learned potential PET-MAD began 18 scans and 40 guesses with the bonds half made, tried tops in 112 further arrangements of the spectators, and refined the lowest. DFT tried 3 of its lowest paths, and a lower one may exist. Moves between sites, of the spectators too, are taken to be faster than the step.", "known_errors": ["Against 15 barriers of small molecules on Ru, Rh, Ir and NiAl, derived from measurements (three are those of functionals that match molecular beams, one of them RPBE), the mean absolute error was 0.41 eV (46% of the mean size) in rev-vdW-DF2, 0.50 (55%) in r²SCAN+rVV10, 0.35 (39%) in optB88-vdW and 0.16 (18%) in RPBE. On average rev-vdW-DF2 put the 7 from the gas 0.56 eV (77%) too low, the 5 splittings on the surface 0.29 eV (31%) too low and the 3 recombinations 0.28 eV (22%) too high. In rev-vdW-DF2, 29 differences between them of over 0.2 eV (0.87 on average) were 58% off, and 86% had the right sign. So rev-vdW-DF2 missed our pass mark (0.2 eV and 25%, with differences under 50% off and 85% right in sign). RPBE met it. Trends between faces are barely tested. No measured case had a halogen, a precursor or a large ligand, or was on Mo or a silicide.", "That check is of clean faces. Among spectators only two values were checked, water's binding among O on Ru and CO's barrier to burning among O on Rh (with 0.44 of a layer, against the measured 0.5), and the mean absolute error was 0.18 eV (20% of the mean size) in rev-vdW-DF2, 0.33 (37%) in r²SCAN+rVV10, 0.18 (21%) in optB88-vdW and 0.27 (30%) in RPBE. These are too few for a pass.", "A lower arrangement may exist. A fragment that is no step's reactant has seldom had such a start.", "Of 161 random states and tops on covered faces, a search twice as long from another seed found one lower by over 0.1 eV for 29 (18%), by 1.12 eV at most, and only a higher one for 25. It found one for 1 of the 2 that had none.", "In 14 random cases with no spin in the narrower cells, VASP's r²SCAN+rVV10 gave the saddles' heights over their two ends within 0.008 eV of this program's on average (1.0% of their mean size), and 0.04 eV at worst."], "outcome": "On the lowest proposed path DFT found no saddle, and its start relaxed straight to the products. The top is no stationary point: DFT relaxed it with its reacting coordinates held where PET-MAD's path was highest, and with springs on any other bond within the adsorbate that was about to part.", "reaction_energy_eV": {"covered": {"rev-vdW-DF2": -1.32, "r²SCAN+rVV10": -1.55, "optB88-vdW": -1.3, "RPBE": -1.13, "range": "0.42 eV, 32% of their mean size (0.25 eV without RPBE)", "signs": "agree"}, "clean": {"rev-vdW-DF2": -1.26, "r²SCAN+rVV10": -1.47, "optB88-vdW": -1.24, "RPBE": -1.21}}, "in_rev-vdW-DF2": {"apart": {"SiH3Cl*": "it lies clear of the slab", "H*": "H to 1 Si", "SiH2Cl*": "Si to 1 Si"}, "along_the_path": {"top": {"eV_against_the_top_on_the_structures_mesh": 0.0, "parting_Si1–H3_Å": 2.05, "bonded": "Si to 1 Ni and 1 Si; H to 1 Ni"}, "after": {"eV_against_the_top_on_the_structures_mesh": -0.12, "parting_Si1–H3_Å": 2.86, "bonded": "Si to 1 Ni and 1 Si; H to 1 Ni and 1 Si"}}, "at_the_top": {"bonds_to_the_slab_Å": {"Si1–Ni(s)": [2.33], "Si1–Si(s)": [2.64], "H3–Ni(s)": [1.51]}, "own_bonds_Å": {"Si1–H2": 1.51, "Si1–H4": 1.5, "Si1–Cl5": 2.16}, "bader_charge_e": -0.22, "bader_charges_e": {"Si1": 2.03, "H2": -0.64, "H3": -0.21, "H4": -0.65, "Cl5": -0.76}, "work_function_eV": {"the_layer_alone": 3.88, "with_it": 4.26}, "wavenumbers_cm-1": "162i 41 81 116 145 259 399 452 551 703 757 854 1818 2039 2102", "to_the_nearest_spectators_Å": ["Cl5–H(l) 2.58"], "structure_Å": "Si1 0.00 0.00 2.03; H2 -0.59 1.37 2.24; H3 0.64 -1.66 1.03; H4 1.26 -0.13 2.83; Cl5 -1.35 -1.17 3.24; Ni(s) 0.02 -0.90 -0.11; Si(s) 1.29 1.09 0.00; H(l) -0.97 -3.49 2.18"}}, "notes": ["Some of the clean face's values are from a cell of another width.", "On the clean face, the saddle's mode hardly changes the reacting Si–H distance, so it's mainly another motion, such as a turn, a slide or an approach to the slab.", "The two faces' tops are bound in unlike ways, so their difference includes a change of path.", "Where a top lies below the reactants or the products, the barrier is only the rise to the higher of those."], "doubts": ["The barrier to getting through the layer from the gas has no estimate here, and may be what limits this step.", "Some of these results are doubtful; see the notes after them."], "notes_on_the_results": {"doubts": ["In rev-vdW-DF2 2 of 5 starts of SiH3Cl* didn't stay as they were. The lowest of those became SiH2Cl* + H*, 0.31 eV below the given state, which may be short-lived.", "Another path has a saddle in rev-vdW-DF2, at +0.43 eV from this top."]}, "run_times": ["a search for a fragment's layers with the learned potential PET-MAD (276 atoms): 7,691 s on 16 vCPUs (AMD EPYC).", "anneals by molecular dynamics, and relaxations with a learned potential, and not DFT (146 atoms): 81 s on one shared H100.", "relaxations with a learned potential, and not DFT (146 atoms): 2 s on one shared H100.", "rev-vdW-DF2 relaxation of a slab in our DFT code, 4 runs (146 atoms): 213 to 655 s each on 16 vCPUs (AMD EPYC).", "rev-vdW-DF2 single point on a slab in our DFT code, with a search for lower electronic states, 4 runs (146 to 151 atoms): 151 to 984 s each on 16 vCPUs (AMD EPYC, Intel Xeon).", "a search for a fragment's poses with the learned potential PET-MAD (125 atoms): 343 s on 16 vCPUs (AMD EPYC).", "a search for a step's saddles with the learned potential PET-MAD, 2 runs (125 to 151 atoms): 2,448 to 2,522 s each on 16 vCPUs (AMD EPYC, Intel Xeon).", "a search for a fragment's poses among spectators with the learned potential PET-MAD (151 atoms): 1,150 s on 16 vCPUs (AMD EPYC).", "rev-vdW-DF2 search for a saddle and its ends in our DFT code, with the learned potential PET-MAD choosing the steps (151 atoms): 2,679 s on 16 vCPUs (AMD EPYC).", "r²SCAN+rVV10 single point on a slab in our DFT code, with a search for lower electronic states, 2 runs (146 to 151 atoms): 288 to 318 s each on 16 vCPUs (AMD EPYC).", "optB88-vdW single point on a slab in our DFT code, with a search for lower electronic states, 2 runs (146 to 151 atoms): 265 to 267 s each on 16 vCPUs (Intel Xeon).", "RPBE single point on a slab in our DFT code, with a search for lower electronic states, 2 runs (146 to 151 atoms): 80 to 93 s each on 16 vCPUs (AMD EPYC).", "rev-vdW-DF2 force constants of an adsorbate by finite differences in our DFT code (151 atoms): 680 s on 16 vCPUs (AMD EPYC)."]}